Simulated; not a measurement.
{"property": "capture of carriers at a defect's level", "host": "bixbyite In₂O₃", "formula": "In2O3", "space_group": "Ia-3", "defect": "Mg on a site of In next to N on a site of O", "symbol": "Mg_In–N_O", "level": "(+3/+2)", "lies_on": "site 2 of In's 2 kinds (6 O at a mean 2.19 Å in the crystal)", "method": "Every value is calculated by DFT, and not measured, in our plane-wave PAW DFT code. Each is under its method's name: the screened hybrid HSE06; DD-r²SCAN, which is r²SCAN with a share of 1/ε∞ = 0.232 of unscreened exact exchange; the middle-range hybrid HISS; or plain r²SCAN, whose gap is too narrow. The cell has 160 sites, on r²SCAN's lattice, with one mean-value k-point and smooth cutoffs centred on 510 eV (HSE06 and HISS) and 540 eV (DD-r²SCAN and r²SCAN). Each charge's start came from a search of many sites, shapes and spins in r²SCAN and HSE06, on an earlier build. HSE06 relaxed those starts. To find two states that a downhill path joins, one charge's structure is then given the other charge and relaxed. Each method relaxed both states at those spins, and followed each along the line through the minima, with closed shells kept unpolarised. Lower electronic states were searched for at both minima's structures, and not at the other points. The points take a looser SCF tolerance than the default, which moved a test's energy by under 0.2 meV. Where the carrier leaves its orbital on the defect, the difference of the two curves is extended as a straight line. Levels have Kumagai and Oba's correction (Phys. Rev. B 89, 195205), and count from that method's own band edges. The ions beyond the cell are added, as a second vibration that a point charge displaces, to the relaxation energies, Huang–Rhys factors, light, barriers and cross-sections. Cross-sections follow Alkauskas, Yan and Van de Walle (Phys. Rev. B 90, 075202), on each method's anharmonic curves. All take HSE06's electron–phonon coupling with the bands within 26 meV of the edge, uncorrected for the cell's charge, and a point charge's Sommerfeld factor at HSE06's harmonic mean mass. That analysis is by our own code. There is no spin–orbit coupling, dispersion term, vibrational entropy or narrowing of the gap by vibrations.", "lab_check": {"result": "This kind missed most of the marks that were set before it was compared with measurements. Only its levels passed. The figures are HSE06's, mostly for Si, Ge and GaN, and no gate oxide or silicon nitride was checked.", "levels": "Passed in HSE06 and DD-r²SCAN, and missed in the other two. 55 of 57 were found, and missed by 0.13 eV on average (10% of the gap), and by up to 0.67. DD-r²SCAN's missed by 0.13, HISS's by 0.18 and r²SCAN's by 0.28. Differences within a host missed by 0.14 eV, which is 90% of their mean size, though those over 0.2 eV had the right sign in 93% of pairs. The only three in oxides (Ga₂O₃ and ZnO) were all about 0.4 eV too shallow (34 to 71% of their depth). HSE06's gaps of GaN and AlN are 8% too narrow, and the other hybrids' 5 to 16% too wide. Oxides' gaps may be further off.", "relaxation_energies": "Missed. 20 were too large by 0.17 eV on average (53% of the measured mean), as an offset and not a factor, and the other hybrids' were larger still. In GaN about 0.07 eV of that comes from how the measured ones are defined. Changes within a host were good to 28%, and those over 0.1 eV had the right sign in 96% of pairs. Ten phonon energies were 37% too low, largely as they leave out the ions beyond the cell.", "light": "Missed. All 16 energies were too low, by 0.45 eV on average (17%; DD-r²SCAN's missed by 12% and HISS's by 11%) and by up to 1.3 in ZnO, though changes over 0.2 eV within a host all had the right sign. Ten widths in GaN were within 11% on average, but their order was unreliable.", "cross_sections": "Missed badly. 30 of 44 got a value. The 16 that release under three times their relaxation energy were off by a median factor of 10, and by up to 10⁵. The other 14 were off by a median factor of about 6,000, and by up to 10¹⁰ or more, nearly all too low, as were all 7 at attractive centres.", "barriers": "Missed. The cross-sections' own had a value for only 11, which missed by 0.02 eV on average, or as much as their size. Of the 16 classical barriers on the curves, 8 were under 0.1 eV, and the rest were 0.12 to 2.3 eV. So a high barrier or a small cross-section here doesn't show that the real capture is slow."}, "known_error": "A random sample, of 69 levels of 25 defects, was repeated in HSE06 in a cell about twice as large, at one k-point. In gaps over 2 eV the levels moved by 0.3% of the gap on average, the relaxation energies by 1.5% of their mean and the barriers by 5% of theirs. In narrower gaps those were 1.3%, 7% and 27%, the last mostly in a few cases. Cross-sections typically moved under twofold, but at worst by over 10⁵ (in Ge). By the later, fuller set of those repeats, about one in nine distances between the minima, and one in seven Huang–Rhys factors, moved by 10% or more. Searching 26 crossings in all coordinates changed their barriers by about 20% of their mean, and lowered 5 by over 0.1 eV. In a small cell, VASP's HSE06 repeated 172 sums of the two relaxation energies to 0.3% of their mean in the wider gaps, and to 0.5% in the narrower. In one more it ended in another electronic state, and was 55% higher. A barrier that rests on an extended curve is rough. Searching 61 defects again, with three times the random moves, found a lower state at 7 of their 183 stable charges (4%).", "definitions": "Q is the mass-weighted distance along the straight line from the higher charge's minimum (x = 0) to the lower's (x = 1). A charge's relaxation energy is its energy at the other's structure above its own minimum. Its phonon energy is from the cell's curvature along Q about that minimum, and its Huang–Rhys factor counts the phonons in its relaxation. A barrier on the curves is the least classical energy at which the two states meet, with the carrier at its band's edge. Tunnelling or a crossing off the line can make a real activation energy far lower, and a repulsive centre's field adds to it. Marcus's is (released − λ)²/4λ, for the mean relaxation energy λ, where the two are within twofold. A capture is inverted if it releases more than the final charge's relaxation energy. Light's energies are vertical ones, between the level and that band's edge. They're given where they lie in the gap and both charges keep the carrier on the defect, and don't show that it glows. A width is at half height, for a Gaussian. It takes one vibration along the line for all those in the cell, and so is narrower than they would give wherever soft and stiff ones both take part. A cross-section is for direct capture by many phonons alone, into one final structure, and is the coefficient over √(3kT/m), with the density-of-states mass. It leaves out capture through excited or hydrogen-like states, other vibrations, Auger capture and light, so a real one can be far larger. The carrier is taken to be in its band, though many oxides trap holes by themselves. A host's atom between the sites, with an empty site beside it, has sometimes just swung aside by about 1 Å, with its bonds whole. A small v is a vacancy.", "notes_with_values_in_HSE06_unless_they_name_another_method": ["In this host HSE06 traps a hole with no defect, about 0.12 eV from its band's edge. So a defect binds one only by as much as its level is deeper than that.", "Some of these results are doubtful; see the notes after them."], "band_gap_eV": {"HSE06": 2.6, "DD-r²SCAN": 3.52, "HISS": 3.55, "r²SCAN": 1.67}, "level_above_valence_band_eV": {"HSE06": -0.08, "DD-r²SCAN": 0.18, "HISS": 0.26}, "distance_between_the_minima_u½Å": {"HSE06": 3.04, "DD-r²SCAN": 3.04, "HISS": 3.07}, "longest_move_of_an_atom_Å": {"HSE06": 0.29, "DD-r²SCAN": 0.29, "HISS": 0.32}, "part_of_each_relaxation_energy_from_ions_beyond_the_cell_eV": 0.22, "states": [{"charge": 3, "net_spin_μB": 1, "structure_in_HSE06": "One Mg lies 0.78 Å from a 6-fold site of In, with 5 O at 1.93 to 2.37 Å. One N lies 0.74 Å from a 4-fold site of O, with 1 O at 1.15 Å. One O lies between the sites, with 1 N at 1.15 Å, 1 Mg at 2.37 Å, 4 In at 2.85 to 3.37 Å and 6 O at 2.97 to 3.18 Å. A 4-fold site of O is empty, 2.74 Å from the Mg, 2.23 Å from the N and 1.09 Å from the O. Only an atom's twelve nearest neighbours are counted, and others may be as near as the last.", "relaxation_is_a_rough_one_from_an_extended_curve_in": "HSE06, DD-r²SCAN and HISS", "relaxation_energy_eV": {"HSE06": 1.13, "DD-r²SCAN": 1.23, "HISS": 1.34}, "phonon_energy_meV": {"HSE06": 29, "DD-r²SCAN": 31, "HISS": 33}, "Huang_Rhys_factor": {"HSE06": 34.0, "DD-r²SCAN": 36.0, "HISS": 37.0}}, {"charge": 2, "net_spin_μB": 2, "structure_in_HSE06": "One Mg lies 0.50 Å from a 6-fold site of In, with 5 O at 1.99 to 2.15 Å and 1 N at 2.34 Å. One N lies 0.77 Å from a 4-fold site of O, with 1 O at 1.24 Å, 1 Mg at 2.34 Å and 2 In at 2.51 to 2.55 Å. Those two atoms are 2.34 Å apart. Of the host's other atoms, these have drawn apart: In–O from 2.23 to 3.23 Å.", "relaxation_energy_eV": {"HSE06": 1.32, "DD-r²SCAN": 1.41, "HISS": 1.53}, "phonon_energy_meV": {"HSE06": 32, "DD-r²SCAN": 33, "HISS": 35}, "Huang_Rhys_factor": {"HSE06": 38.0, "DD-r²SCAN": 39.0, "HISS": 41.0}}], "electron_capture": {"reaction": "Mg_In–N_O(+3) + e⁻ → Mg_In–N_O(+2)", "centre": "attractive", "energy_released_eV": {"HSE06": 2.68, "DD-r²SCAN": 3.34, "HISS": 3.29}, "barrier_rests_on_an_extended_curve_in": "HSE06, DD-r²SCAN and HISS", "Marcus's_barrier_eV": {"HSE06": 0.44, "DD-r²SCAN": 0.77, "HISS": 0.6}, "emitted_light_eV": {"HSE06": 1.36, "DD-r²SCAN": 1.93, "HISS": 1.76}, "its_width_at_0_K_eV": {"HSE06": 0.54, "DD-r²SCAN": 0.56, "HISS": 0.58}, "doubts_on_the_cross_section": "The coupling along the line is very weak, as it is where symmetry forbids it, so other vibrations, or a band just past the edge, may carry the capture. An attractive centre often captures much faster through its hydrogen-like states.", "direct_multiphonon_cross_section_at_300_K_cm²": {"HSE06": 6.4e-21, "DD-r²SCAN": 5.3e-24, "HISS": 9.8e-23}, "its_range_among_the_hybrids_in_decades": 3.1, "in_HSE06": {"coupling_eV_per_u½Å": 0.0014, "coupling_taken_at": "Mg_In–N_O(+3)", "Sommerfeld_factor_at_300_K": 22.0, "coefficient_at_300_K_cm³_per_s": 1.6e-13, "cross_section_cm²": {"150 K": 6.5e-22, "450 K": 3.7e-20}, "its_activation_energy_near_300_K_eV": 0.11}}, "hole_capture": {"reaction": "Mg_In–N_O(+2) + h⁺ → Mg_In–N_O(+3)", "centre": "repulsive", "energy_released_eV": {"HSE06": -0.08, "DD-r²SCAN": 0.18, "HISS": 0.26}, "barrier_rests_on_an_extended_curve_in": "DD-r²SCAN", "Marcus's_barrier_eV": {"HSE06": 0.35, "DD-r²SCAN": 0.24, "HISS": 0.24}, "absorbed_light_that_frees_the_carrier_eV": {"HSE06": 1.24, "DD-r²SCAN": 1.59, "HISS": 1.79}, "doubts_on_the_cross_section": "A point charge overstates the repulsion of so heavy or weakly screened a carrier.", "direct_multiphonon_cross_section_at_300_K_cm²": {"HSE06": "under 1e-24", "DD-r²SCAN": "under 1e-24", "HISS": "under 1e-24"}, "in_HSE06": {"coupling_eV_per_u½Å": 0.0047, "coupling_taken_at": "Mg_In–N_O(+3)", "Sommerfeld_factor_at_300_K": 2.3e-10}}, "agreement_between_methods": {"the_level_lies": {"outside the gap": "HSE06", "in the gap's lower half": "DD-r²SCAN and HISS"}, "the_lower_barrier_on_the_curves_is": {"neither, within 0.05 eV or both too high": "HSE06", "the hole's": "DD-r²SCAN and HISS"}, "the_electron's_capture_is": {"inverted": "HSE06, DD-r²SCAN and HISS"}, "the_hole's_capture_is": {"not inverted": "HSE06, DD-r²SCAN and HISS"}, "range_of_λ_among_the_hybrids_as_percent_of_its_mean": 16}, "atoms_in_HSE06": {"orbital_that_takes_the_carrier": "By Löwdin's projections at x = 0.5 and one k-point, which can make like atoms differ, it has 49% on N1 (mostly p), 27% on O1 (mostly p) and 5% on O8 (mostly p), and 3% on the half of the atoms that is furthest from the defect.", "bonds_and_near_distances_that_change_most_Å_from_+3_to_+2": ["Mg1–N1 2.574 → 2.338", "Mg1–O1 2.373 → 2.146", "In5–N1 2.651 → 2.508", "N1–O1 1.148 → 1.244", "In4–N1 2.634 → 2.553", "In6–O8 2.270 → 2.191"], "columns": "atom | place at x = 0, in Å from the defect's middle | move to x = 1, in Å | moments at x = 0 and 1, in μB | Bader charges likewise", "nearest_atoms": ["Mg1 | -1.78 0.15 -0.21 | 0.28 0.01 -0.01 | 0.01 0.03 | 1.74 1.75", "N1 | 0.67 0.71 -0.75 | 0.05 -0.05 -0.01 | 0.56 1.10 | 0.35 -0.16", "O1 | 0.57 -0.07 0.07 | 0.03 -0.10 0.07 | 0.33 0.58 | -0.53 -0.70", "O2 | -2.13 -1.30 1.02 | -0.01 0.03 -0.02 | 0.00 0.00 | -1.39 -1.38", "O3 | -2.06 1.63 -1.44 | -0.07 -0.02 0.00 | -0.01 0.02 | -1.37 -1.38", "O4 | -1.80 -1.14 -1.77 | -0.01 -0.01 -0.01 | 0.00 0.00 | -1.38 -1.38", "O5 | -1.80 1.48 1.33 | -0.01 0.02 0.00 | 0.00 0.00 | -1.38 -1.38", "In1 | -0.73 -2.10 2.40 | -0.01 0.02 -0.02 | 0.00 0.00 | 1.94 1.94", "In2 | 2.03 0.22 2.50 | -0.03 0.01 -0.07 | 0.01 0.01 | 1.94 1.95", "In3 | 2.06 -2.56 -0.01 | -0.03 0.07 0.02 | 0.01 0.01 | 1.94 1.95", "O6 | 0.51 -3.37 1.27 | -0.01 0.00 0.01 | 0.00 0.00 | -1.30 -1.30", "In4 | 2.06 2.93 -0.44 | -0.04 -0.09 -0.04 | 0.02 0.04 | 1.94 1.95", "O7 | 3.12 -1.18 1.30 | 0.06 0.00 0.01 | 0.00 0.01 | -1.29 -1.30", "In5 | 2.02 0.14 -2.96 | -0.03 0.00 0.10 | 0.02 0.05 | 1.94 1.95", "O8 | 3.12 1.53 -1.75 | 0.11 0.01 -0.02 | 0.00 0.03 | -1.27 -1.30", "In6 | 4.43 3.08 -2.78 | 0.01 -0.01 0.01 | 0.00 0.00 | 1.97 1.97"]}, "curves_in_HSE06": {"columns": "x | Q in u½Å | the cell's energy in eV above its own minimum, of Mg_In–N_O(+3) | of Mg_In–N_O(+2). Brackets mark a point that the curve leaves out, as one charge's electrons are changing their state there or before it, and a dash one that wasn't obtained.", "points": ["-1.52 | -4.61 | 2.624 | –", "-1.14 | -3.48 | 1.419 | –", "-0.77 | -2.35 | 0.617 | (3.093)", "-0.40 | -1.20 | 0.155 | 2.128", "0.00 | 0.00 | 0.000 | 1.099", "0.25 | 0.76 | 0.057 | 0.621", "0.50 | 1.52 | 0.217 | 0.277", "0.75 | 2.28 | (0.443) | 0.070", "1.00 | 3.04 | (0.555) | 0.000", "1.35 | 4.11 | (0.693) | 0.143", "1.72 | 5.24 | (1.134) | 0.603", "2.10 | 6.38 | (1.910) | 1.400", "2.50 | 7.59 | – | 2.591"]}, "host_crystal": {"primitive_cell_Å": ["5.0785 5.0785 5.0785", "5.0785 -5.0785 -5.0785", "-5.0785 5.0785 -5.0785"], "supercell_matrix": [[-1, 1, 0], [-1, -1, -2], [-1, -2, -1]], "nearest_image_Å": 14.4, "means_over_directions_in_r²SCAN": {"optical_permittivity": 4.31, "static_permittivity": 10.5, "mean_longitudinal_optical_phonon_meV": 70}, "masses_of_one_band_and_valley_in_HSE06": {"electron": {"density_of_states": 0.22, "harmonic_mean": 0.22}, "hole": {"density_of_states": 5.0, "harmonic_mean": 4.4}}}, "notes_on_the_results": {"notes_with_values_in_HSE06_unless_they_name_another_method": ["This Mg_In–N_O(+3) lies 1.08 eV above the lowest that was found at that charge, and so is metastable. The level between the two charges' lowest states is at 1.00 eV from the valence band's edge.", "Mg_In–N_O(+3) is never the lowest charge (a negative U), by at least 0.00 eV: +4 and +2 are equal at 1.01 eV from the valence band's edge.", "In HSE06 the level lies outside the gap, so one of the two charges would give up its carrier to a band.", "In DD-r²SCAN the carrier changes its orbital on the defect between the minima. The curves keep to one orbital, so barriers beyond that change are less sure.", "In r²SCAN a carrier spread over the cell on relaxing, so there are no values.", "With no defect, this host traps two holes in HSE06 as an O–O bond, and this level is little deeper than that, if at all. "]}, "run_times": ["HSE06 relaxation and search for lower electronic states in our DFT code, 4 runs (160 atoms): 27 to 60 s each on one H100.", "HSE06 in our DFT code: both charges' relaxations, the points of both curves, and the searches for lower electronic states (160 atoms): 283 s on one H100.", "HSE06 relaxation of the perfect supercell, and band edges in the primitive cell, in our DFT code (160 atoms): 18 s on one H200.", "HSE06 electron–phonon couplings with the band edges in our DFT code (160 atoms): 194 s on one H100.", "DD-r²SCAN in our DFT code: both charges' relaxations, the points of both curves, and the searches for lower electronic states (160 atoms): 413 s on one H100.", "DD-r²SCAN relaxation of the perfect supercell, and band edges in the primitive cell, in our DFT code (160 atoms): 17 s on one H100.", "HISS in our DFT code: both charges' relaxations, the points of both curves, and the searches for lower electronic states (160 atoms): 487 s on one H100.", "HISS relaxation of the perfect supercell, and band edges in the primitive cell, in our DFT code (160 atoms): 38 s on one H200.", "r²SCAN in our DFT code: both charges' relaxations, the points of both curves, and the searches for lower electronic states (160 atoms): 1,377 s on 32 vCPUs (Intel Xeon 6975P-C).", "r²SCAN relaxation of the perfect supercell, and band edges in the primitive cell, in our DFT code (160 atoms): 28 s on 32 vCPUs (AMD EPYC)."]}